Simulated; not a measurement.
{"material": "Pnma PtSi(011) on Fm-3m Al(100)", "family": "joints between two conductors", "design": {"substrate": "Al", "film": "PtSi", "fit": 1}, "method": "One abrupt interface between two stoichiometric slabs in vacuum, at 0 K, with the film strained to the substrate. Indices are on the axes of each space group's standard setting. Each crystal was relaxed beforehand in r²SCAN+rVV10 in VASP. The learned potential PET-MAD ranked its faces and endings, and with D3 chose the arrangement, and but for magnetic metals and some other magnets set the film's thinning and inner displacements and each slab's far face, which DFT holds as they are. r²SCAN+rVV10 in our DFT code (PAW, 480 eV, dipole correction) relaxed up to 6 Å on each side of the interface, and the same atoms of each slab alone, for up to three pairs of endings. The values are those of the pair with the highest work of separation less the cost of its two cuts, which is the potential's less what the bare slabs gain in DFT.", "check_against_measurements": {"summary": "The works were compared with published values for 30 pairs. The 6 pairs of solid elements, whose values rest on estimated surface energies, were 0.27 J/m² off (root mean square), but the 24 of a metal on a carbide, nitride or boride, mostly measured as liquid drops and then raised by 28% (the median by which the solid metals' calculated surface energies exceed their liquids' measured surface tensions), were 1.3 J/m² too high on average, and their differences hardly beat predicting none (1.15 against 1.26 J/m²). The work functions of 41 faces, nearly all of elements, were 0.31 eV off, and 0.11 eV too low on average. Works between other compounds, and the distance, are unchecked. About a fifth of the library was added after this comparison: most of its magnets, ordered alloys and semimetals, every crystal of over 24 atoms, and those with Pr, Nd or a noble gas.", "properties": {"work of separation": {"bar": "missed, with an error in a change of 1.18 J/m², against a bar of 0.45 and 1.44 for predicting no change", "least_change_taken_as_resolved": "1.45 J/m²"}, "contact potential": {"bar": "missed, with an error in a change of 0.41 eV, against a bar of 0.30 and 0.82 for predicting no change", "least_change_taken_as_resolved": "0.45 eV"}}}, "warnings": ["Nothing tests how far the two crystals would react in time, or whether this interface could be grown. Other faces, endings or oxygen contents can give very different values."], "substrate": {"formula": "Al", "space_group": "Fm-3m", "lattice_lengths_A": [3.978, 3.978, 3.978], "face": "(100)", "cells_in_the_ending": 1, "outer_planes_before_relaxing": "Al, Al at 2.0 Å", "bare_work_function_eV": 4.32}, "film": {"formula": "PtSi", "space_group": "Pnma", "lattice_lengths_A": [5.611, 3.606, 5.932], "face": "(011)", "cells_in_the_ending": 1, "outer_planes_before_relaxing": "Si₂, Pt₂ at 0.9 Å, Pt₂ at 1.2 Å, Si₂ at 2.1 Å", "on_the_relaxed_bare_face": "each element's outermost atom lies at a depth of 0.0 Å for Si and 0.9 Å for Pt", "note": "The lattice lengths are the unstrained crystal's, and the bare levels the strained film's.", "bare_work_function_eV": 5.02}, "fit": "2 cells of PtSi(011) on 10 of Al(100), with [100] along [011], in 79.1 Å² and 124 atoms; the film is strained by +1.3% and +0.3% in the plane and −0.6% along its normal", "values": {"work_of_separation_J_per_m2": 2.07, "shortest_distance_across_A": 2.39, "contact_potential_eV": 0.7}, "standard_errors": {}, "definitions": {"work_of_separation_J_per_m2": "The energy to part the interface into two relaxed slabs, with the film still strained.", "shortest_distance_across_A": "The shortest distance between an atom of the substrate and one of the film.", "contact_potential_eV": "The film's work function less the substrate's, on the bare faces that join."}, "search": ["the learned potential PET-MAD, with D3's dispersion, relaxed 32 placings, and has a work of separation of 2.31 J/m² for this one", "PtSi ends, before relaxing and in one cell of its face, in Si₂, Pt₂ at 0.9 Å, Pt₂ at 1.2 Å, Si₂ at 2.1 Å"], "other_endings": [], "bonding": "shortest distance across 2.39 Å (Si–Al, the film's atom first); contacts within 1.17 times their covalent radii and 0.7 Å of both atoms' shortest: Si–Al 10.1 per nm² at 2.39–2.68 Å, Pt–Al 12.6 per nm² at 2.63–2.98 Å", "structure": {"cell_A": [[5.625, 0.0, 0.0], [0.0, 14.063, 0.0], [0.0, 0.0, 35.84]], "symbols": "Al Al Al Al Al Al Al Al Al Al Al Al Al Al Al Al Al Al Al Al Al Al Al Al Al Al Al Al Al Al Al Al Al Al Al Al Al Al Al Al Al Al Al Al Al Al Al Al Al Al Al Al Al Al Al Al Al Al Al Al Si Si Pt Pt Pt Pt Si Si Si Si Pt Pt Pt Pt Si Si Si Si Pt Pt Pt Pt Si Si Si Si Pt Pt Pt Pt Si Si Si Si Pt Pt Pt Pt Si Si Si Si Pt Pt Pt Pt Si Si Si Si Pt Pt Pt Pt Si Si Si Si Pt Pt Pt Pt Si Si", "substrate_atoms": 60, "positions_from_the_learned_potential_A": [[1.4, 1.4, 6.6], [5.62, 14.06, 8.63], [1.41, 1.41, 10.64], [0.01, 0.01, 12.67], [1.41, 1.41, 14.7], [0.06, 14.01, 16.63], [1.4, 4.22, 6.6], [5.62, 2.81, 8.63], [1.41, 4.22, 10.64], [0.01, 2.81, 12.7], [1.43, 4.22, 14.69], [5.62, 2.91, 16.78], [1.4, 7.03, 6.6], [5.62, 5.62, 8.63], [1.41, 7.03, 10.64], [5.62, 5.6, 12.61], [1.38, 7.0, 14.58], [5.59, 5.78, 16.47], [1.4, 9.84, 6.6], [5.62, 8.44, 8.63], [1.41, 9.84, 10.64], [0.01, 8.43, 12.63], [1.36, 9.88, 14.59], [5.53, 8.46, 16.69], [1.4, 12.65, 6.6], [5.62, 11.25, 8.63], [1.41, 12.66, 10.64], [5.62, 11.28, 12.62], [1.44, 12.68, 14.66], [5.54, 11.13, 16.49], [4.22, 1.4, 6.6], [2.81, 14.06, 8.63], [4.22, 1.41, 10.64], [2.83, 0.02, 12.69], [4.24, 1.41, 14.75], [2.93, 14.01, 16.72], [4.22, 4.22, 6.6], [2.81, 2.81, 8.63], [4.22, 4.22, 10.64], [2.83, 2.81, 12.68], [4.25, 4.24, 14.68], [2.87, 2.87, 16.58], [4.22, 7.03, 6.6], [2.81, 5.62, 8.63], [4.22, 7.03, 10.64], [2.8, 5.6, 12.65], [4.21, 7.02, 14.53], [2.89, 5.64, 16.83], [4.22, 9.84, 6.6], [2.81, 8.44, 8.63], [4.22, 9.84, 10.64], [2.8, 8.44, 12.6], [4.21, 9.85, 14.54], [2.8, 8.42, 16.25], [4.22, 12.65, 6.6], [2.81, 11.25, 8.63], [4.22, 12.66, 10.64], [2.8, 11.27, 12.64], [4.23, 12.66, 14.68], [2.8, 11.21, 16.62], [4.66, 3.45, 29.24], [3.81, 14.0, 29.24], [2.83, 4.87, 28.45], [0.01, 1.36, 28.44], [2.87, 1.98, 28.23], [5.6, 5.49, 28.22], [1.05, 3.42, 27.51], [1.8, 13.97, 27.51], [4.61, 1.7, 26.33], [3.87, 5.21, 26.33], [2.84, 3.14, 25.48], [0.01, 13.68, 25.47], [2.8, 0.22, 25.24], [0.05, 3.73, 25.23], [1.02, 1.65, 24.37], [1.84, 5.16, 24.37], [4.66, 13.93, 23.27], [3.84, 3.41, 23.29], [2.86, 1.32, 22.48], [5.62, 4.83, 22.45], [2.81, 5.44, 22.2], [0.04, 1.94, 22.2], [1.03, 13.88, 21.39], [1.84, 3.33, 21.36], [4.64, 5.08, 20.22], [3.81, 1.56, 20.23], [2.79, 6.47, 19.45], [0.02, 2.95, 19.43], [2.88, 3.61, 19.14], [5.6, 0.12, 19.22], [0.99, 4.97, 18.49], [1.8, 1.5, 18.4], [4.66, 10.48, 29.24], [3.81, 6.97, 29.24], [2.83, 11.91, 28.45], [0.01, 8.39, 28.44], [2.87, 9.01, 28.23], [5.6, 12.53, 28.22], [1.05, 10.45, 27.51], [1.8, 6.94, 27.51], [4.61, 8.73, 26.33], [3.87, 12.25, 26.33], [2.84, 10.17, 25.48], [0.01, 6.65, 25.47], [2.8, 7.25, 25.24], [0.05, 10.76, 25.23], [1.02, 8.68, 24.37], [1.84, 12.2, 24.37], [4.64, 6.92, 23.28], [3.84, 10.44, 23.28], [2.84, 8.34, 22.48], [5.62, 11.8, 22.38], [2.83, 12.5, 22.24], [0.02, 8.93, 22.13], [1.02, 6.85, 21.31], [1.83, 10.38, 21.42], [4.68, 12.04, 20.14], [3.87, 8.61, 20.2], [2.84, 13.53, 19.42], [5.55, 9.98, 18.95], [2.81, 10.68, 19.26], [5.58, 7.12, 19.08], [1.05, 12.15, 18.41], [1.91, 8.55, 18.47]], "relaxed_positions_A": [[1.4, 1.4, 6.6], [5.62, 14.06, 8.63], [1.41, 1.41, 10.64], [0.01, 0.0, 12.66], [1.41, 1.4, 14.74], [0.04, 14.02, 16.69], [1.4, 4.22, 6.6], [5.62, 2.81, 8.63], [1.41, 4.22, 10.64], [0.01, 2.8, 12.69], [1.43, 4.2, 14.72], [5.6, 2.91, 16.82], [1.4, 7.03, 6.6], [5.62, 5.62, 8.63], [1.41, 7.03, 10.64], [5.62, 5.59, 12.63], [1.38, 7.0, 14.62], [5.6, 5.74, 16.51], [1.4, 9.84, 6.6], [5.62, 8.44, 8.63], [1.41, 9.84, 10.64], [0.01, 8.44, 12.64], [1.37, 9.86, 14.64], [5.56, 8.44, 16.74], [1.4, 12.65, 6.6], [5.62, 11.25, 8.63], [1.41, 12.66, 10.64], [5.62, 11.28, 12.64], [1.42, 12.67, 14.7], [5.53, 11.14, 16.56], [4.22, 1.4, 6.6], [2.81, 14.06, 8.63], [4.22, 1.41, 10.64], [2.81, 0.02, 12.68], [4.23, 1.41, 14.78], [2.92, 14.02, 16.76], [4.22, 4.22, 6.6], [2.81, 2.81, 8.63], [4.22, 4.22, 10.64], [2.82, 2.8, 12.68], [4.24, 4.23, 14.7], [2.86, 2.84, 16.64], [4.22, 7.03, 6.6], [2.81, 5.62, 8.63], [4.22, 7.03, 10.64], [2.8, 5.6, 12.65], [4.21, 7.02, 14.58], [2.89, 5.63, 16.83], [4.22, 9.84, 6.6], [2.81, 8.44, 8.63], [4.22, 9.84, 10.64], [2.8, 8.44, 12.62], [4.2, 9.85, 14.6], [2.81, 8.4, 16.34], [4.22, 12.65, 6.6], [2.81, 11.25, 8.63], [4.22, 12.66, 10.64], [2.8, 11.27, 12.65], [4.23, 12.66, 14.71], [2.8, 11.21, 16.65], [4.66, 3.49, 29.35], [3.81, 14.04, 29.35], [2.83, 4.91, 28.56], [0.0, 1.4, 28.55], [2.86, 2.02, 28.34], [5.59, 5.53, 28.33], [1.04, 3.46, 27.62], [1.79, 14.01, 27.62], [4.6, 1.74, 26.44], [3.86, 5.25, 26.44], [2.83, 3.18, 25.59], [0.0, 13.72, 25.58], [2.79, 0.26, 25.35], [0.04, 3.77, 25.34], [1.01, 1.69, 24.48], [1.83, 5.2, 24.48], [4.65, 13.93, 23.37], [3.85, 3.42, 23.4], [2.86, 1.33, 22.57], [5.61, 4.84, 22.52], [2.81, 5.44, 22.31], [0.04, 1.92, 22.29], [1.05, 13.89, 21.46], [1.82, 3.35, 21.45], [4.64, 5.08, 20.29], [3.81, 1.57, 20.33], [2.81, 6.47, 19.52], [0.03, 2.95, 19.51], [2.88, 3.6, 19.27], [5.6, 0.11, 19.32], [1.01, 4.96, 18.54], [1.79, 1.49, 18.47], [4.66, 10.52, 29.35], [3.81, 7.01, 29.35], [2.83, 11.95, 28.56], [0.0, 8.43, 28.55], [2.86, 9.05, 28.34], [5.59, 12.57, 28.33], [1.04, 10.49, 27.62], [1.79, 6.98, 27.62], [4.6, 8.77, 26.44], [3.86, 12.29, 26.44], [2.83, 10.21, 25.59], [0.0, 6.69, 25.58], [2.79, 7.29, 25.35], [0.04, 10.8, 25.34], [1.01, 8.72, 24.48], [1.83, 12.24, 24.48], [4.63, 6.92, 23.38], [3.85, 10.43, 23.38], [2.86, 8.35, 22.54], [5.62, 11.81, 22.45], [2.82, 12.5, 22.36], [0.03, 8.93, 22.25], [1.04, 6.87, 21.38], [1.83, 10.39, 21.5], [4.67, 12.03, 20.21], [3.9, 8.61, 20.27], [2.83, 13.54, 19.57], [5.56, 9.98, 19.0], [2.8, 10.67, 19.34], [5.6, 7.11, 19.16], [1.08, 12.16, 18.46], [1.9, 8.54, 18.55]], "largest_force_eV_per_A": 0.029}, "run_times": ["structure search with the learned potential PET-MAD and D3 (124 atoms): 116 s on 16 vCPUs (Intel Xeon).", "r²SCAN+rVV10 relaxation of a slab in our DFT code, 3 runs (60 to 124 atoms): 47 to 242 s each on 16 vCPUs (AMD EPYC, Intel Xeon).", "r²SCAN+rVV10 single point of a slab in our DFT code, 3 runs (60 to 124 atoms): 20 to 195 s each on 16 vCPUs (AMD EPYC, Intel Xeon)."]}